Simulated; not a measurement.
{"formula": "SrGaO(BO3)", "space_group": "Pccn", "property": "core-level binding energy in X-ray photoemission", "of": {"line": "B 1s"}, "method": {"name": "HSE06 without the valence electrons' spin–orbit coupling, with a core electron taken out of one atom in a supercell of 112 atoms, and the valence electrons relaxed (ΔSCF)", "program": "dft", "known_error": "In our tests without moments, this calculation in HSE06 missed 25 measured lines of B to Ti by 0.45 eV on average, mostly on the low side."}, "notes": ["The hole leaves the supercell charged. The DFT code adds 0.60 eV for its periodic images, with the electrons' permittivity of 2.6 to 2.8 that it gives in r²SCAN.", "Counted from the valence band's top, an energy tells as much of that top as of the atom's charge, and a spectrum that is counted from the Fermi level would lie higher.", "The energies are the calculation's own, with no measured line to set their scale. In the supercell, the DFT code's search for a lower state of the electrons was off. Satellites, vibrations and surfaces are left out.", "The remaining notes are on the crystal's structure and ground state.", "The gap in r²SCAN is typically 20 to 30% too narrow, by our tests."], "structure": {"cell": {"a": 8.943, "b": 15.324, "c": 5.809}, "sites": [["Sr", "8e", 0.1171, 0.1489, 0.1121], ["Ga", "8e", 0.2387, 0.5512, 0.1292], ["B", "8e", 0.019, 0.6437, 0.8671], ["O", "8e", 0.0708, 0.6177, 0.0818], ["O", "8e", 0.0969, 0.6236, 0.6676], ["O", "8e", 0.1113, 0.1893, 0.6484], ["O", "8e", 0.2259, 0.0196, 0.8812]], "relaxed_in": "r²SCAN", "starting_structure": "a measured one from the Crystallography Open Database"}, "values": {"binding_energy_from_the_valence_band_top_eV": 188.0, "counted_from": "the valence band's top"}, "ground_state": {"method": "r²SCAN", "program": "dft", "energy_above_hull_meV_per_atom": 0, "magnetic_order": "none"}, "notes_on_the_results": {"notes": ["The same calculation in plain r²SCAN gives 189.19 eV. Part of that difference is the core's own, and alike in all of the element's crystals."]}, "run_times": {"this_property": ["HSE06 single point (56 atoms, 8 k-points): 96 s on 16 vCPUs (Intel Xeon).", "r²SCAN DFPT permittivity and Born charges with their ground state (56 atoms, 12 k-points, further k-points of its own for the field's response): 64 s on 16 vCPUs (AMD EPYC).", "pydefect, image-charge correction: 2 s on 4 vCPUs (AMD EPYC).", "HSE06 ΔSCF core-level binding energy from a ground state and a spin-polarised core-hole run (112 atoms, 4 k-points): 30 min on 32 vCPUs (AMD EPYC).", "r²SCAN single point (56 atoms, 8 k-points): 39 s on 4 vCPUs (Intel Xeon).", "r²SCAN ΔSCF core-level binding energy from a ground state and a spin-polarised core-hole run (112 atoms, 4 k-points): 3.9 min on 16 vCPUs (Intel Xeon).", "Together these used 18 vCPU-hours."]}}